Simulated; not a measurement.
{"material": "amorphous Zr₀.₆Ta₀.₄O₂.₂ on Si", "family": "amorphous insulators on silicon, germanium and other cubic channels", "design": {"channel": "Si", "host": "Zr", "guest": "Ta", "share": 0.4, "nitrogen": 0}, "what": "one periodic stack of amorphous Zr₀.₆Ta₀.₄O₂.₂ and Si(001), with two interfaces", "formula": "Ta14Zr21O93Si88", "method": "A stack is periodic, with two abrupt interfaces on Si(001), and has no native oxide, interlayer, hydrogen or fixed charge. The insulator has just enough extra anions to take the electrons of the faces' cut bonds. The insulator was melted and quenched between the faces by the learned potential PET-MAD, with every mass set to 25 u, under restraints that keep the channel whole, its back bonds free of anions, the anions apart and the film unpolarised. Then r²SCAN relaxed it for up to about eight steps at one k-point, with the channel's inner planes held, and lined up the two sides by the potentials at their atoms. The insulator's edges are medians over 6 cells of the glass alone, which PET-MAD quenched and r²SCAN relaxed. They are from PBE0 with 1/ε∞ of exact exchange, in one snapshot of PET-MAD's zero-point and 300 K vibrations. The channel's edges are HSE06's at r²SCAN's lattice, with the valence edge raised as spin–orbit coupling raises r²SCAN's. The code is our DFT code, but for the channel's lattice and spin–orbit shift and the glass's ε∞, which are VASP's.", "check_against_measurements": {"summary": "This method failed its check, against internal photoemission from one group on 12 channels and photoemission from seven groups on silicon. Between channels, a change in the insulator's conduction edge over the channel's valence edge was 0.68 eV off (root mean square), where 0.5 was allowed and predicting no change gives 0.70. A change of insulator was 0.69 eV off for electrons, against 0.64, and 0.87 for holes, against 0.92. Without silica, both were about twice as far off as predicting no change. Against internal photoemission, the conduction edges of insulators other than silica lay 0.5 eV too low on silicon, on average, and 0.5 eV too high on germanium. Barriers for holes were 0.7 eV too high on average, and Al₂O₃'s and HfO₂'s on silicon 0.9 to 2.3 eV too high. Nine of the alloy channels weren't compared, SiGe among them. The channel's gap, which the barrier for electrons subtracts, is unchecked, as are the density, the permittivity and the bonds.", "properties": {}}, "caveats": ["The potential feels no long-range field, and it sets where the ions near the interface end up, and so the interface's dipole. Melting eight pairs again in r²SCAN moved their mean barriers by up to 0.7 eV, and the standard errors leave that out.", "A stack has a gap if r²SCAN gives it over 0.3 eV at its one k-point. The others are averaged in, and the mean is unsound if they are the majority.", "By our own rule, a cell is partly crystallised if its cations' strongest Bragg peak is over half a perfect crystal's. Glassy ones have 0.15 to 0.4 of it, and some lie between.", "The hybrid's gaps of these glasses can miss those of real films by about 2 eV either way. Silica's is 9.9 eV against a measured 8.9 (Afanas'ev and Stesmans, 2000)."], "why_null": "On silicon, melts by this potential put the conduction edges of Al₂O₃, AlN and ZrO₂ 0.9 to 1.7 eV below those from internal photoemission, so such melts' barriers are left null where the cations are mostly Al or mostly Zr.", "against_photoemission": "This very pair wasn't compared. In the check's ZrO₂ on Si, the insulator's conduction edge over the channel's valence edge is 0.57 eV below the median of 3 series of measurements (whose values span 1.0 eV), and the barrier for holes is 0.30 eV above the median of 3 series of measurements (whose values span 0.6 eV). This design may miss by another amount.", "this_stack": {"electron_barrier_ev": null, "hole_barrier_ev": null, "r2scan_gap_at_one_k_point_ev": 0.778}, "mean_of_all_stacks": {"electron_barrier_ev": null, "hole_barrier_ev": null, "percent_with_a_gap": 90.0}, "partly_crystallised": false, "strongest_bragg_peak_of_the_cations": 0.233, "mean_atom_of_the_channel_faces": {"bonds_to_insulator_anions": 2.062, "bonds_to_insulator_cations": 0.0, "bonds_along_the_face": 0.0, "share_with_under_four_bonds": 0.0}, "largest_force_left_ev_angstrom": 0.087, "quench_ps": 14.1, "structure_from_learned_potential": {"lattice_angstrom": [[10.88, 0.0, 0.0], [0.0, 10.88, 0.0], [0.0, 0.0, 31.472]], "sites_fractional": [["Si", 0.9743, 0.9755, 0.4319], ["Si", 0.2623, 0.2763, 0.4361], ["Si", 0.9851, 0.4709, 0.4346], ["Si", 0.2759, 0.7676, 0.4356], ["Si", 0.4811, 0.9787, 0.4301], ["Si", 0.7761, 0.2614, 0.4322], ["Si", 0.4781, 0.4783, 0.4342], ["Si", 0.7663, 0.7692, 0.4314], ["Si", 0.1261, 0.3745, 0.3883], ["Si", 0.3674, 0.1261, 0.3925], ["Si", 0.1263, 0.8702, 0.3927], ["Si", 0.3747, 0.6226, 0.3904], ["Si", 0.6244, 0.3704, 0.3926], ["Si", 0.8764, 0.1204, 0.3871], ["Si", 0.6245, 0.8733, 0.3874], ["Si", 0.8783, 0.6215, 0.3926], ["Si", 0.0018, 0.2486, 0.3454], ["Si", 0.2465, 0.9999, 0.3477], ["Si", 0.001, 0.7472, 0.3477], ["Si", 0.2491, 0.5014, 0.3459], ["Si", 0.4978, 0.2474, 0.348], ["Si", 0.7478, 0.9997, 0.3448], ["Si", 0.499, 0.7465, 0.3458], ["Si", 0.7489, 0.499, 0.3481], ["Si", 0.125, 0.125, 0.3025], ["Si", 0.375, 0.375, 0.3025], ["Si", 0.125, 0.625, 0.3025], ["Si", 0.375, 0.875, 0.3025], ["Si", 0.625, 0.125, 0.3025], ["Si", 0.875, 0.375, 0.3025], ["Si", 0.625, 0.625, 0.3025], ["Si", 0.875, 0.875, 0.3025], ["Si", 0.0, 0.0, 0.2593], ["Si", 0.25, 0.25, 0.2593], ["Si", 0.0, 0.5, 0.2593], ["Si", 0.25, 0.75, 0.2593], ["Si", 0.5, 0.0, 0.2593], ["Si", 0.75, 0.25, 0.2593], ["Si", 0.5, 0.5, 0.2593], ["Si", 0.75, 0.75, 0.2593], ["Si", 0.125, 0.375, 0.2161], ["Si", 0.375, 0.125, 0.2161], ["Si", 0.125, 0.875, 0.2161], ["Si", 0.375, 0.625, 0.2161], ["Si", 0.625, 0.375, 0.2161], ["Si", 0.875, 0.125, 0.2161], ["Si", 0.625, 0.875, 0.2161], ["Si", 0.875, 0.625, 0.2161], ["Si", 0.0, 0.25, 0.1728], ["Si", 0.25, 0.0, 0.1728], ["Si", 0.0, 0.75, 0.1728], ["Si", 0.25, 0.5, 0.1728], ["Si", 0.5, 0.25, 0.1728], ["Si", 0.75, 0.0, 0.1728], ["Si", 0.5, 0.75, 0.1728], ["Si", 0.75, 0.5, 0.1728], ["Si", 0.125, 0.125, 0.1296], ["Si", 0.375, 0.375, 0.1296], ["Si", 0.125, 0.625, 0.1296], ["Si", 0.375, 0.875, 0.1296], ["Si", 0.625, 0.125, 0.1296], ["Si", 0.875, 0.375, 0.1296], ["Si", 0.625, 0.625, 0.1296], ["Si", 0.875, 0.875, 0.1296], ["Si", 0.0004, 0.9992, 0.084], ["Si", 0.2529, 0.2489, 0.088], ["Si", 0.9953, 0.5034, 0.0877], ["Si", 0.2456, 0.755, 0.0846], ["Si", 0.5029, 0.9975, 0.0895], ["Si", 0.7502, 0.2552, 0.0843], ["Si", 0.4988, 0.5039, 0.0847], ["Si", 0.7496, 0.7495, 0.0845], ["Si", 0.1265, 0.3798, 0.0488], ["Si", 0.3798, 0.1187, 0.0479], ["Si", 0.1279, 0.8824, 0.037], ["Si", 0.3712, 0.629, 0.0414], ["Si", 0.6236, 0.3827, 0.0399], ["Si", 0.8795, 0.1304, 0.0408], ["Si", 0.6227, 0.8819, 0.0437], ["Si", 0.8748, 0.6222, 0.041], ["Si", 0.0409, 0.2338, 0.0036], ["Si", 0.2648, 0.0147, 0.9956], ["Si", 0.0223, 0.7245, 0.9984], ["Si", 0.2261, 0.5126, 0.0014], ["Si", 0.5102, 0.2296, 0.0037], ["Si", 0.7234, 0.0318, 0.0014], ["Si", 0.4647, 0.7904, 0.0029], ["Si", 0.7629, 0.4906, 0.994], ["Zr", 0.1388, 0.3876, 0.5247], ["O", 0.8085, 0.961, 0.6653], ["Zr", 0.2511, 0.261, 0.9392], ["O", 0.7068, 0.3518, 0.8949], ["O", 0.9129, 0.1813, 0.5701], ["O", 0.6074, 0.9773, 0.6046], ["Zr", 0.5811, 0.9822, 0.5331], ["Zr", 0.941, 0.4635, 0.7156], ["O", 0.7458, 0.7495, 0.6521], ["O", 0.4734, 0.761, 0.8773], ["O", 0.7701, 0.9738, 0.9572], ["O", 0.8694, 0.4272, 0.6], ["O", 0.7911, 0.9804, 0.8364], ["O", 0.7093, 0.5833, 0.9569], ["O", 0.5985, 0.525, 0.6346], ["Ta", 0.6125, 0.4334, 0.8575], ["O", 0.3132, 0.8076, 0.8097], ["O", 0.2433, 0.7177, 0.4828], ["O", 0.5048, 0.1359, 0.5575], ["O", 0.8758, 0.2071, 0.8153], ["O", 0.474, 0.5432, 0.816], ["Zr", 0.8687, 0.0995, 0.5155], ["O", 0.1296, 0.0818, 0.7436], ["O", 0.0466, 0.2174, 0.8777], ["O", 0.1285, 0.6209, 0.9905], ["O", 0.5063, 0.0373, 0.6696], ["O", 0.258, 0.6959, 0.6765], ["Ta", 0.5942, 0.6575, 0.5186], ["O", 0.5244, 0.5425, 0.4789], ["Zr", 0.7401, 0.9137, 0.7779], ["O", 0.4375, 0.6794, 0.751], ["Ta", 0.6292, 0.892, 0.6589], ["O", 0.043, 0.2814, 0.9539], ["O", 0.7598, 0.1989, 0.4792], ["O", 0.3472, 0.1896, 0.6253], ["Zr", 0.7271, 0.2298, 0.7775], ["O", 0.5435, 0.0267, 0.4735], ["O", 0.3378, 0.0206, 0.8455], ["Zr", 0.221, 0.3107, 0.6427], ["O", 0.5029, 0.4587, 0.7156], ["O", 0.589, 0.8201, 0.8017], ["O", 0.796, 0.5009, 0.6777], ["O", 0.0592, 0.4438, 0.6606], ["Ta", 0.1909, 0.2441, 0.7503], ["O", 0.2939, 0.3335, 0.7929], ["O", 0.8237, 0.0868, 0.7458], ["O", 0.1404, 0.829, 0.7596], ["O", 0.8409, 0.386, 0.9696], ["O", 0.0024, 0.0416, 0.4777], ["O", 0.276, 0.7071, 0.5972], ["O", 0.7215, 0.8016, 0.9004], ["O", 0.2966, 0.459, 0.5225], ["O", 0.1202, 0.5603, 0.565], ["O", 0.0441, 0.3229, 0.7437], ["Ta", 0.9508, 0.2835, 0.6164], ["O", 0.2266, 0.5831, 0.7541], ["O", 0.9785, 0.7532, 0.9502], ["O", 0.5206, 0.5208, 0.9002], ["O", 0.9578, 0.9477, 0.8902], ["Zr", 0.8938, 0.3168, 0.912], ["O", 0.2495, 0.4369, 0.958], ["O", 0.8748, 0.371, 0.4414], ["Ta", 0.8549, 0.5649, 0.8317], ["O", 0.3773, 0.3714, 0.4444], ["Zr", 0.3852, 0.4878, 0.761], ["Zr", 0.4342, 0.6166, 0.626], ["O", 0.5069, 0.7738, 0.6502], ["O", 0.787, 0.3502, 0.7335], ["O", 0.1879, 0.2582, 0.4807], ["Zr", 0.9834, 0.7252, 0.771], ["O", 0.8687, 0.8731, 0.4446], ["O", 0.8157, 0.7321, 0.7991], ["O", 0.0729, 0.1959, 0.6579], ["O", 0.286, 0.0566, 0.9418], ["O", 0.0044, 0.6891, 0.8418], ["O", 0.6088, 0.0663, 0.7862], ["O", 0.4199, 0.2635, 0.9649], ["O", 0.8268, 0.1405, 0.8972], ["O", 0.3177, 0.2686, 0.8809], ["O", 0.282, 0.3061, 0.7063], ["O", 0.4631, 0.6038, 0.5619], ["O", 0.6013, 0.2697, 0.6354], ["Zr", 0.3738, 0.9283, 0.9039], ["O", 0.5534, 0.2905, 0.8238], ["Ta", 0.9571, 0.0964, 0.8518], ["O", 0.848, 0.2205, 0.6604], ["O", 0.3401, 0.1173, 0.773], ["Ta", 0.4636, 0.7251, 0.8183], ["Ta", 0.2366, 0.9675, 0.7891], ["O", 0.5174, 0.8097, 0.5279], ["Zr", 0.645, 0.3768, 0.6873], ["O", 0.3469, 0.9153, 0.737], ["Ta", 0.9141, 0.8045, 0.6742], ["Zr", 0.279, 0.6335, 0.538], ["Zr", 0.501, 0.056, 0.7346], ["Ta", 0.6146, 0.6657, 0.9157], ["O", 0.5631, 0.004, 0.8972], ["O", 0.9619, 0.6889, 0.6281], ["O", 0.5205, 0.7407, 0.9583], ["O", 0.3698, 0.8924, 0.9812], ["Zr", 0.938, 0.0817, 0.6944], ["O", 0.3809, 0.8726, 0.4431], ["O", 0.7428, 0.4329, 0.8119], ["O", 0.2975, 0.4822, 0.6333], ["O", 0.0928, 0.0055, 0.821], ["O", 0.6205, 0.1357, 0.9884], ["O", 0.1159, 0.314, 0.5862], ["O", 0.5831, 0.2238, 0.7257], ["Ta", 0.5091, 0.1396, 0.6171], ["Zr", 0.0461, 0.7946, 0.894], ["O", 0.8839, 0.854, 0.7358], ["O", 0.6231, 0.9092, 0.7212], ["Zr", 0.3931, 0.2027, 0.8314], ["O", 0.2228, 0.8298, 0.8992], ["O", 0.1658, 0.147, 0.9966], ["Zr", 0.1347, 0.6044, 0.627], ["O", 0.0431, 0.488, 0.4816], ["O", 0.9842, 0.6593, 0.709], ["O", 0.6992, 0.6007, 0.8611], ["O", 0.7606, 0.9697, 0.5317], ["O", 0.0337, 0.9233, 0.6709], ["Ta", 0.7312, 0.9755, 0.8975], ["O", 0.715, 0.622, 0.5579], ["Zr", 0.773, 0.5801, 0.6183], ["O", 0.7018, 0.7187, 0.4749], ["O", 0.9442, 0.5368, 0.778], ["O", 0.9234, 0.4699, 0.8751], ["Ta", 0.2836, 0.7422, 0.7317]]}, "structure_after_r2scan": {"lattice_angstrom": [[10.88, 0.0, 0.0], [0.0, 10.88, 0.0], [0.0, 0.0, 31.472]], "sites_fractional": [["Si", 0.9752, 0.9778, 0.4298], ["Si", 0.2629, 0.2798, 0.4345], ["Si", 0.9834, 0.474, 0.4325], ["Si", 0.2759, 0.7718, 0.4343], ["Si", 0.4814, 0.9806, 0.4281], ["Si", 0.7773, 0.2636, 0.4304], ["Si", 0.4797, 0.4782, 0.4323], ["Si", 0.7665, 0.7736, 0.4295], ["Si", 0.126, 0.3774, 0.3878], ["Si", 0.3672, 0.1285, 0.3921], ["Si", 0.1268, 0.8717, 0.3917], ["Si", 0.3749, 0.6245, 0.3905], ["Si", 0.6254, 0.3713, 0.3915], ["Si", 0.8773, 0.1228, 0.386], ["Si", 0.6239, 0.8754, 0.3862], ["Si", 0.8771, 0.6241, 0.3918], ["Si", 0.0032, 0.2502, 0.3447], ["Si", 0.2478, 0.0009, 0.347], ["Si", 0.001, 0.7483, 0.347], ["Si", 0.2503, 0.503, 0.3455], ["Si", 0.498, 0.2482, 0.3472], ["Si", 0.7489, 0.0007, 0.3441], ["Si", 0.4991, 0.7466, 0.3453], ["Si", 0.7497, 0.4998, 0.3473], ["Si", 0.125, 0.125, 0.3025], ["Si", 0.375, 0.375, 0.3025], ["Si", 0.125, 0.625, 0.3025], ["Si", 0.375, 0.875, 0.3025], ["Si", 0.625, 0.125, 0.3025], ["Si", 0.875, 0.375, 0.3025], ["Si", 0.625, 0.625, 0.3025], ["Si", 0.875, 0.875, 0.3025], ["Si", 0.0, 0.0, 0.2593], ["Si", 0.25, 0.25, 0.2593], ["Si", 0.0, 0.5, 0.2593], ["Si", 0.25, 0.75, 0.2593], ["Si", 0.5, 0.0, 0.2593], ["Si", 0.75, 0.25, 0.2593], ["Si", 0.5, 0.5, 0.2593], ["Si", 0.75, 0.75, 0.2593], ["Si", 0.125, 0.375, 0.2161], ["Si", 0.375, 0.125, 0.2161], ["Si", 0.125, 0.875, 0.2161], ["Si", 0.375, 0.625, 0.2161], ["Si", 0.625, 0.375, 0.2161], ["Si", 0.875, 0.125, 0.2161], ["Si", 0.625, 0.875, 0.2161], ["Si", 0.875, 0.625, 0.2161], ["Si", 0.0, 0.25, 0.1728], ["Si", 0.25, 0.0, 0.1728], ["Si", 0.0, 0.75, 0.1728], ["Si", 0.25, 0.5, 0.1728], ["Si", 0.5, 0.25, 0.1728], ["Si", 0.75, 0.0, 0.1728], ["Si", 0.5, 0.75, 0.1728], ["Si", 0.75, 0.5, 0.1728], ["Si", 0.125, 0.125, 0.1296], ["Si", 0.375, 0.375, 0.1296], ["Si", 0.125, 0.625, 0.1296], ["Si", 0.375, 0.875, 0.1296], ["Si", 0.625, 0.125, 0.1296], ["Si", 0.875, 0.375, 0.1296], ["Si", 0.625, 0.625, 0.1296], ["Si", 0.875, 0.875, 0.1296], ["Si", 0.0001, 0.9983, 0.0843], ["Si", 0.2527, 0.2488, 0.0883], ["Si", 0.995, 0.503, 0.0876], ["Si", 0.2475, 0.7529, 0.0843], ["Si", 0.5033, 0.9956, 0.0892], ["Si", 0.7508, 0.2538, 0.0845], ["Si", 0.5007, 0.5009, 0.0853], ["Si", 0.7517, 0.7471, 0.0847], ["Si", 0.1247, 0.3774, 0.0487], ["Si", 0.379, 0.1185, 0.0483], ["Si", 0.1253, 0.8796, 0.0374], ["Si", 0.3729, 0.6214, 0.0412], ["Si", 0.6221, 0.378, 0.0401], ["Si", 0.8781, 0.1278, 0.0405], ["Si", 0.6245, 0.8766, 0.0434], ["Si", 0.8746, 0.6205, 0.0399], ["Si", 0.0385, 0.2325, 0.0036], ["Si", 0.2607, 0.0144, 0.9978], ["Si", 0.0249, 0.7203, 0.9981], ["Si", 0.2255, 0.5079, 0.0016], ["Si", 0.5108, 0.2244, 0.0038], ["Si", 0.7227, 0.0271, 0.0017], ["Si", 0.4672, 0.7823, 0.0036], ["Si", 0.755, 0.4908, 0.9949], ["Zr", 0.139, 0.3971, 0.5215], ["O", 0.7985, 0.9605, 0.6626], ["Zr", 0.254, 0.2545, 0.9402], ["O", 0.7018, 0.3401, 0.8932], ["O", 0.9117, 0.185, 0.5663], ["O", 0.5949, 0.9671, 0.6031], ["Zr", 0.5787, 0.9785, 0.5304], ["Zr", 0.9399, 0.4622, 0.7137], ["O", 0.7435, 0.748, 0.6513], ["O", 0.474, 0.7465, 0.8742], ["O", 0.7684, 0.9657, 0.9574], ["O", 0.8746, 0.4341, 0.5942], ["O", 0.7864, 0.9685, 0.8366], ["O", 0.6845, 0.587, 0.9612], ["O", 0.6066, 0.5166, 0.6306], ["Ta", 0.6088, 0.4237, 0.8563], ["O", 0.3058, 0.7961, 0.8078], ["O", 0.24, 0.7264, 0.4821], ["O", 0.5027, 0.1308, 0.5556], ["O", 0.868, 0.1916, 0.8132], ["O", 0.4747, 0.5372, 0.8129], ["Zr", 0.868, 0.0983, 0.5121], ["O", 0.1332, 0.0797, 0.7458], ["O", 0.0374, 0.2108, 0.8761], ["O", 0.1327, 0.619, 0.9888], ["O", 0.4972, 0.0324, 0.668], ["O", 0.2309, 0.7074, 0.6765], ["Ta", 0.5972, 0.6574, 0.5161], ["O", 0.5303, 0.5405, 0.4771], ["Zr", 0.733, 0.9097, 0.7776], ["O", 0.4318, 0.674, 0.7487], ["Ta", 0.6202, 0.8865, 0.6577], ["O", 0.0361, 0.2779, 0.9536], ["O", 0.7581, 0.1988, 0.4773], ["O", 0.3386, 0.1874, 0.6216], ["Zr", 0.7244, 0.2295, 0.7755], ["O", 0.547, 0.0269, 0.4715], ["O", 0.3292, 0.0169, 0.8394], ["Zr", 0.2165, 0.3109, 0.6407], ["O", 0.5041, 0.4571, 0.7108], ["O", 0.5812, 0.8189, 0.7986], ["O", 0.799, 0.4952, 0.6737], ["O", 0.0593, 0.4482, 0.6584], ["Ta", 0.1907, 0.2433, 0.7488], ["O", 0.2889, 0.3325, 0.7913], ["O", 0.8196, 0.0887, 0.7411], ["O", 0.133, 0.8226, 0.7593], ["O", 0.8315, 0.3937, 0.9664], ["O", 0.0051, 0.0431, 0.4758], ["O", 0.2865, 0.7042, 0.5978], ["O", 0.7196, 0.7907, 0.9006], ["O", 0.2964, 0.471, 0.5182], ["O", 0.1241, 0.5708, 0.5629], ["O", 0.0422, 0.3192, 0.7391], ["Ta", 0.9487, 0.288, 0.6115], ["O", 0.2255, 0.574, 0.7502], ["O", 0.981, 0.7488, 0.9493], ["O", 0.5161, 0.5118, 0.8988], ["O", 0.9561, 0.9394, 0.8904], ["Zr", 0.8889, 0.3089, 0.9121], ["O", 0.2507, 0.4297, 0.9587], ["O", 0.8754, 0.3725, 0.4416], ["Ta", 0.8542, 0.5573, 0.8313], ["O", 0.3798, 0.3717, 0.4438], ["Zr", 0.3867, 0.4841, 0.7571], ["Zr", 0.4412, 0.6045, 0.6229], ["O", 0.5045, 0.7612, 0.6509], ["O", 0.7855, 0.3503, 0.7314], ["O", 0.1885, 0.2648, 0.4796], ["Zr", 0.9751, 0.7222, 0.7709], ["O", 0.8673, 0.8784, 0.4436], ["O", 0.8085, 0.7243, 0.7994], ["O", 0.0654, 0.1979, 0.6535], ["O", 0.2892, 0.046, 0.9442], ["O", 0.9986, 0.6823, 0.8418], ["O", 0.6102, 0.064, 0.7842], ["O", 0.4234, 0.2575, 0.9637], ["O", 0.8207, 0.1308, 0.8968], ["O", 0.3112, 0.2604, 0.8805], ["O", 0.2806, 0.2995, 0.7034], ["O", 0.4676, 0.5975, 0.5597], ["O", 0.594, 0.2624, 0.633], ["Zr", 0.385, 0.8982, 0.9169], ["O", 0.5484, 0.2832, 0.8227], ["Ta", 0.9525, 0.0858, 0.8511], ["O", 0.8389, 0.2294, 0.6553], ["O", 0.3413, 0.1196, 0.77], ["Ta", 0.4583, 0.7189, 0.815], ["Ta", 0.2353, 0.9671, 0.7889], ["O", 0.5112, 0.8055, 0.5251], ["Zr", 0.6474, 0.3728, 0.6833], ["O", 0.3429, 0.9114, 0.7375], ["Ta", 0.9084, 0.8053, 0.6738], ["Zr", 0.2844, 0.6423, 0.5362], ["Zr", 0.498, 0.0561, 0.7331], ["Ta", 0.6067, 0.6585, 0.9139], ["O", 0.5589, 0.989, 0.8986], ["O", 0.9624, 0.6934, 0.6278], ["O", 0.5007, 0.7562, 0.952], ["O", 0.365, 0.8862, 0.9861], ["Zr", 0.9228, 0.0882, 0.6891], ["O", 0.3805, 0.877, 0.4425], ["O", 0.7386, 0.426, 0.8108], ["O", 0.2975, 0.482, 0.6332], ["O", 0.0839, 0.994, 0.8203], ["O", 0.6192, 0.1291, 0.9876], ["O", 0.1148, 0.3216, 0.5837], ["O", 0.5828, 0.2216, 0.7236], ["Ta", 0.5002, 0.134, 0.615], ["Zr", 0.0498, 0.7888, 0.8937], ["O", 0.8743, 0.8491, 0.7356], ["O", 0.618, 0.9082, 0.7195], ["Zr", 0.3859, 0.197, 0.8306], ["O", 0.2282, 0.8205, 0.9014], ["O", 0.1636, 0.1459, 0.9952], ["Zr", 0.137, 0.6087, 0.6253], ["O", 0.0417, 0.4958, 0.4797], ["O", 0.9726, 0.6581, 0.7088], ["O", 0.7004, 0.5893, 0.863], ["O", 0.7578, 0.9718, 0.5309], ["O", 0.0225, 0.9298, 0.6705], ["Ta", 0.7282, 0.9655, 0.8983], ["O", 0.7175, 0.6303, 0.5569], ["Zr", 0.7786, 0.5825, 0.6154], ["O", 0.7034, 0.7237, 0.4737], ["O", 0.941, 0.5322, 0.7771], ["O", 0.9213, 0.4585, 0.8737], ["Ta", 0.2733, 0.7403, 0.7312]]}, "definitions": "The barrier for holes is the channel's valence edge less the insulator's, and that for electrons is the insulator's conduction edge less the channel's. By our own rule, the glass's valence edge passes over one filled level for every 20 anions, which in oxides usually puts it 0.2 to 0.7 eV under the highest, and with nitrogen can put it further. Its conduction edge passes over up to as many empty levels that are spread over fewer than ten atoms.", "run_times": ["r²SCAN and HSE06 on the channel's crystal in our DFT code (8 atoms): 26 s on 16 vCPUs (Intel Xeon).", "melt, quench and vibrations of the glass with PET-MAD, 6 runs (96 atoms): 2,016 to 2,925 s each on 4 vCPUs (AMD EPYC).", "r²SCAN relaxation of the glass in our DFT code, 6 runs (96 atoms): 234 to 653 s each on 16 vCPUs (AMD EPYC, Intel Xeon).", "levels of the glass in our DFT code, once with HSE06 and twice with dielectric-dependent PBE0, 6 runs (96 atoms): 194 to 673 s each on 16 vCPUs (AMD EPYC, Intel Xeon).", "melt and quench of the insulator on the channel with PET-MAD, 10 runs (216 atoms): 495 to 1,370 s each on 16 vCPUs (AMD EPYC, Intel Xeon).", "r²SCAN relaxation of the stack in our DFT code, 10 runs (216 atoms): 96 to 228 s each on 16 vCPUs (AMD EPYC, Intel Xeon)."]}